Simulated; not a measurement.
{"formula": "SrPd2O4", "space_group": "I4_1/a", "property": "magnetic ground state among collinear orders", "method": {"name": "r²SCAN", "program": "dft", "known_error": "On oxides and halides that come out as metals without a U in our tests, it told rightly whether a magnet has a net moment or is an antiferromagnet in 25 of 44, and gave moments to 32 of 38 that have no magnetic order. Its competing phases and elements may have used any of our builds. Put on one zero, their energies agreed within 0.13 meV per atom in nine of ten, but about one magnetic run in fifty ended in another state."}, "notes": ["The moments are spins alone, and a site's is that within a sphere whose radius is about 0.4 of its atom's shortest bond.", "Without a U, r²SCAN can turn an insulating oxide or halide with moments into a metal.", "r²SCAN can give a metal moments that are too large, or that the real one lacks, and can choose the wrong order."], "caution": "Some of these results are doubtful; see the notes after them.", "values": {"magnetic_order": "ferromagnetic", "kind_of_order_is_decided_in_this_method": true, "net_moment_μB_per_formula_unit": 2.0, "magnetisation_T": 0.25, "site_moments_μB": {"Pd": 0.47, "O": 0.2}, "spin_polarisation_at_fermi_level_percent": -84, "list_of_orders": [{"order": "parallel spins", "energy_meV_per_magnetic_atom": 0}, {"order": "spins opposed in none of the Pd–Pd pairs at 3.01 Å and half at 3.33 Å (0.2 μB on only half of the O)", "energy_meV_per_magnetic_atom": 28}, {"order": "parallel spins (0.2 to 0.4 μB on only half of the Pd and 0.2 μB on only half of the O)", "energy_meV_per_magnetic_atom": 33}]}, "structure": {"origin_choice": 2, "cell": {"a": 6.02, "c": 10.24}, "sites": [["Sr", "4a", 0, 0.25, 0.125], ["Pd", "8d", 0, 0, 0.5], ["O", "16f", 0.1475, 0.0293, 0.3286]], "relaxed_in": "r²SCAN", "starting_structure": "a calculated one from the Alexandria database"}, "ground_state": {"method": "r²SCAN", "program": "dft", "energy_above_hull_meV_per_atom": 48}, "notes_on_the_results": {"notes": ["By their coarse meshes of k-points, the list's energies can be several meV off.", "The polarisation is averaged over about 0.1 eV, and is negative since it favours the minority spin.", "This is the lowest state found from eight collinear starts. The list's distances and energies, per Pd, are from rougher runs with fewer k-points, on the structure relaxed from parallel spins. With the two compared states relaxed and with the full k-points, the best other state lies 31 meV per Pd higher. The list leaves out further states, from +35 up.", "The majority spin has a gap of 1.93 eV, with the Fermi level within 0.05 eV of its lower edge."]}}